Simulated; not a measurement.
{"formula": "Mn2Rh", "space_group": "Cmcm", "property": "magnetic moments under pressure", "method": {"name": "r²SCAN, from cells of slightly less and more volume with the shape and atoms relaxed, at 0 K", "program": "dft", "known_error": "In our tests of r²SCAN on three strongly magnetic metals, the net moment's fall with pressure was within 12% of the measured one in two of them, but three times too small in YFe₂, and in 29 crystals whose d ln m/d ln V was 1 or more, another meta-GGA found no magnetic order in half, and typically differed by a factor of two in the rest."}, "notes": ["r²SCAN can give V, Cr or Mn moments that are too large, or that the real metal lacks, and may then make it far too soft. In one test, on ten metals in which a third or more of the atoms were of those elements and had at least 1 μB, three bulk moduli were 24 to 43% below the measured ones, and the rest within 18%.", "The remaining notes are on the crystal's structure and ground state.", "r²SCAN can give a metal moments that are too large, or that the real one lacks, and can choose the wrong order.", "r²SCAN's large moments on Mn made several metals' volumes over 5% too large in our tests."], "values": {"log_moment_slope_with_log_volume": 0.65, "hydrostatic_bulk_modulus_GPa": 133}, "structure": {"cell": {"a": 3.753, "b": 11.73, "c": 3.8}, "sites": [["Mn", "4c", 0, 0.0772, 0.25], ["Mn", "4c", 0, 0.7536, 0.25], ["Rh", "4c", 0, 0.413, 0.25]], "relaxed_in": "r²SCAN", "starting_structure": "a calculated one from the Alexandria database"}, "ground_state": {"method": "r²SCAN", "program": "dft", "energy_above_hull_meV_per_atom": 0, "magnetic_order": "antiferromagnetic"}, "notes_on_the_results": {"notes": ["With 2% less and more volume (steps of 0.02 in ln V), and the shape and atoms relaxed, in the same magnetic order, the pressure changes by +2.79 and −2.55 GPa, which is a bulk modulus of 133 GPa. Each 1% of volume changes a by 0.27%, b by 0.30% and c by 0.43%.", "The integral of the spin density's size, which is 2.73 μB per atom, changes by −1.34% when squeezed and by +1.27% when stretched, so d ln m/d ln V is 0.65."]}, "run_times": {"this_property": ["r²SCAN relaxation in a fixed cell, 6 runs (6 atoms, 972 k-points, spin-polarised): from 9 s (1 step) to 20 s (2 steps) on 16 vCPUs, summing to 91 s."]}}